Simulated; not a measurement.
{"formula": "BaLa5Bi6", "space_group": "C2/m", "property": "orbital make-up of the electronic states", "method": {"name": "r²SCAN+rVV10, with Löwdin's projections of the states", "program": "our DFT code", "known_error": "In our tests on 61 crystals, our DFT code and VASP agreed within 0.05 eV on a centre and 1 point on a share nine times in ten, but another choice of orbitals often changes a share by 10 to 60% of itself, and typically moves a centre by 0.1 eV, or by 0.3 for an early metal's d and 0.7 for a metal's p."}, "notes": ["Our DFT code projects the states on free atoms' orbitals, made orthogonal by Löwdin's method, and our own script averages over energy, so counts and shares are approximate.", "A shell's centre is the mean energy of the middle 80% of its filled states, over all its element's atoms, and its marks are the means around their 10% and 90% points. Its count includes its share of the bonds, so a formally empty shell has one too.", "Energies are from the Fermi level, and states are counted down to −12 eV, or −17 for Ba 5p, La 5d, Bi 6s and Bi 6p. A shell may have gaps between its marks, so its centre is a mean and needn't be a level. Weight in a distant band can pull a mark far out, and the centre too.", "Densities of states are of both spins, and are converged to about 5%, except beside narrow peaks and in dips. Those at the Fermi level are averaged over about 0.1 eV, so beside a steep edge they take in its tail.", "The rest of the states lies in shells that aren't named, such as most elements' outer s, or in no orbital, as between the atoms. Most metals' empty p shells aren't projected on, so their neighbours' counts and shares take in part of that weight.", "The empty d shell of Ba is projected on for the shares, and not for the counts.", "The d shells of Ba and La are wide enough to take in part of the neighbours' states, so their weight in the filled states and at the Fermi level can be too high.", "The f shell of La is empty in the free atom, so its count is mixed in from other states, and its weight in the filled states and at the Fermi level depends much on the projection.", "These states are calculated without spin–orbit coupling, which would split Ba 5p and Bi 6p."], "structure": {"cell": {"a": 8.209, "b": 14.216, "c": 8.201, "beta": 109.54}, "sites": [["Ba", "2a", 0, 0, 0], ["La", "2d", 0, 0.5, 0.5], ["La", "4g", 0, 0.3322, 0], ["La", "4h", 0, 0.1631, 0.5], ["Bi", "4i", 0.2606, 0, 0.7454], ["Bi", "8j", 0.2412, 0.3274, 0.7427]], "relaxed_in": "r²SCAN+rVV10", "starting_structure": "a calculated one from the Alexandria database"}, "values": {"filled_shells": {"Ba 5p": {"electrons_per_atom": 6.0, "centre_eV": -12.88, "lower_mark_eV": -12.9, "upper_mark_eV": -12.2}, "La 5d": {"electrons_per_atom": 1.9, "centre_eV": null, "lower_mark_eV": null, "upper_mark_eV": -0.5}, "La 4f": {"electrons_per_atom": 0.1, "centre_eV": -0.66, "lower_mark_eV": -3.0, "upper_mark_eV": -0.1}, "Bi 6s": {"electrons_per_atom": 1.7, "centre_eV": -9.7, "lower_mark_eV": -10.0, "upper_mark_eV": -9.5}, "Bi 6p": {"electrons_per_atom": 3.9, "centre_eV": -1.17, "lower_mark_eV": -2.3, "upper_mark_eV": -0.3}}, "states_at_the_fermi_level_per_eV_per_atom": 0.44, "mean_states_per_eV_per_atom_in_ranges_from_the_fermi_level": {"−1.5 to 0 eV": 1.39, "−0.3 to 0 eV": 0.82, "0 to 0.3 eV": 0.23, "0 to 1.5 eV": 0.18}, "shares_at_the_fermi_level_percent": {"Bi 6p": 68, "La 5d": 16, "La 4f": 9, "Ba 5d": 4, "the rest": 3}, "states_at_the_fermi_level_per_eV_per_atom_of_its_element": {"Ba 5d": 0.2, "La 5d": 0.17, "La 4f": 0.094, "Bi 6s": 0.002, "Bi 6p": 0.6}}, "ground_state": {"method": "r²SCAN+rVV10", "program": "our DFT code", "energy_above_hull_meV_per_atom": 47, "magnetic_order": "none"}, "notes_on_the_results": {"notes": ["Part of La 5d lies far down, among the s bands, which pull its lower mark down to −6.8 eV, and can pull its centre too, which comes out at −1.41 eV, so neither is given as a value.", "Within 1.5 eV of the Fermi level the density of states, per eV and atom and averaged over about 0.1 eV, is highest (2.44) at −1.10 eV. It stays above half of that from −1.33 to −0.63 eV. Within 1.5 eV of the Fermi level it is lowest (0.027) at +0.60 eV.", "The remaining notes are on the crystal's structure and ground state.", "Spin–orbit coupling takes the ground state's density of states at the Fermi level from 0.44 to 0.27 per eV per atom."]}, "run_times": {"this_property": ["Our DFT code, r²SCAN+rVV10 single point with density of states, 2 runs (12 atoms, 180 k-points, 900-point k-mesh for the density of states): 88 s to 2.9 min each on 16 vCPUs (AMD EPYC).", "Of these, the runs added for the analysis of the shells (methods run: r²SCAN+rVV10) used 47 vCPU-minutes.", "Of these, the runs added for the analysis of the Fermi level (methods run: r²SCAN+rVV10) used 23 vCPU-minutes.", "A calculation may also rest on runs that weren't added for it."]}}